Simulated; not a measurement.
{"formula": "Rb2NaMnBr6", "space_group": "Fm-3m", "property": "optical response and colour of a metal", "method": {"name": "r²SCAN+U+rVV10 (U = 1.7 eV on Mn)", "program": "dft", "known_error": "In our tests on 21 metals, its reflectance near 633 nm missed the measured one by 4 percentage points in the median, but by 19 to 28 in copper, TiN and AuAl₂, and in an earlier test by 38 in VN."}, "notes": ["The spectrum is that of independent particles, without local fields or spin–orbit coupling. The free electrons' damping isn't calculated, but taken as 0.1 eV. The transitions between bands are smeared by 0.1 eV, and their lifetimes, which would smooth peaks and dips, are left out.", "A reflectance is a flat surface's at normal incidence, and the colour is that of its mirror reflection in daylight. They and ε are means over polarisations. The film is free-standing and has that mean ε, and the sunlight is AM1.5G. The sphere is far smaller than the wavelength, and a value for a range is a mean over photon energy.", "These are the figures of the magnetic order that is given, and can change much with that order. The plasma energy and colour can be far off if the moments are false.", "The lowest plasmon is taken as the first energy at which ε₁ rises through zero with an ε₂ under 2, or under 5 if that zero is sharp. The strongest peak of energy loss can lie far higher.", "The remaining notes are on the crystal's structure and ground state.", "r²SCAN+U+rVV10 can choose the wrong magnetic order, or give one to a crystal that really has none."], "caution": "The crystal's structure or ground state is in some doubt; see the notes after the results.", "structure": {"cell": {"a": 10.73}, "sites": [["Rb", "8c", 0.25, 0.25, 0.25], ["Na", "4a", 0, 0, 0], ["Mn", "4b", 0.5, 0.5, 0.5], ["Br", "24e", 0.2612, 0, 0]], "relaxed_in": "r²SCAN+U+rVV10 (U = 1.7 eV on Mn)", "starting_structure": "a calculated one from the Alexandria database"}, "values": {"unscreened_plasma_energy_of_free_electrons_eV": 0.84, "lowest_plasmon_eV": 1.26, "interband_onset_eV": null, "width_of_clear_window_above_plasmon_eV": 1.39, "reflectance_percent": {"450 nm": 11, "550 nm": 7, "633 nm": 5, "650 nm": 4}, "permittivity_at_633_nm": {"ε1": 2.4, "ε2": 0.16}, "interband_ε2": {"0.5 eV": 6.2, "0.75 eV": 2.8, "1 eV": 5.3, "1.25 eV": 0.73, "1.5 eV": 0.25, "2 eV": 0.12, "3 eV": 1.1, "5 eV": 0.95}, "colour_CIELAB": {"L*": 32, "a*": -4, "b*": -12, "C*": 12}, "sunlight_absorbed_by_an_opaque_piece_percent": 88, "daylight_through_a_10_nm_film_percent": 98, "absorption_of_a_small_sphere_in_water_um2_per_um3": {"400 to 700 nm": 3.2, "700 to 1350 nm": 8.5}, "mean_interband_ε2_from_800_to_2500_nm": 2.8}, "ground_state": {"method": "r²SCAN+U+rVV10", "program": "dft", "energy_above_hull_meV_per_atom": 49, "magnetic_order": "ferromagnetic"}, "notes_on_the_results": {"notes": ["The mean ε₁ first rises through zero at 0.72 eV, but with an ε₂ of 3.3 that is too damped to count as a plasmon. With such a loss a zero counts only if its width is under a fifth of its energy, and this one's width is 0.38 eV. The lowest zero that is sharp, or has little loss, is the plasmon at 1.26 eV.", "Up to 8 eV, the mean ε₂ of the transitions between bands has local peaks of 5.7 at 1.0 eV, 1.2 at 2.8 eV and 1.7 at 4.4 eV. It is already over 1 at 0.3 eV, the lowest energy that is looked at, so no onset is given. But it falls under 1 higher up. Counting only energies below 5 eV, it stays there longest from 1.22 eV, and that stretch ends at 2.64 eV. It stays under 1 from the plasmon up to 2.64 eV, which is a clear window of 1.39 eV.", "Between 0.5 and 5 eV, a small sphere of it in water absorbs with its most prominent peak at 1.12 eV, where its cross-section for each volume is 27 μm² per μm³ and ε is −1.3 + 2.6i. The sphere's plasmon needs ε₁ near −3.5 and a small ε₂.", "The remaining notes are on the crystal's structure and ground state.", "The Mn ions lie on a symmetry axis and, by a rough count from the net moment, may have their d level partly filled. Uniform strains that split it led to no clearly lower state, but no run started from a Jahn–Teller distortion that alternates from ion to ion. So r²SCAN+U+rVV10 could have missed a gap that needs such a distortion, or an order of the orbitals or charges.", "The crystal comes out as a metal with its U, which suits insulators: a U favours moments, and an order of charges or orbitals that would open a gap can be missed."]}, "run_times": {"this_property": ["r²SCAN+U+rVV10 single point with independent-particle optics (10 atoms, 8×8×8 k-mesh, 133 bands, k·p interpolation between the k-points, spin-polarised): 23 s on 16 vCPUs (AMD EPYC)."]}}